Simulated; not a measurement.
{"formula": "Eu2Ru2O7", "space_group": "Fd-3m", "property": "band gap", "method": {"name": "HSE06, without phonons or spin–orbit coupling", "program": "dft", "known_error": "In our one test on a magnet of a 4d or 5d metal HSE06's gap was about 2 eV wider than the measured one, and in 44 magnetic insulators of 3d metals it missed by 0.7 eV on average."}, "notes": ["The least direct gap is taken within one spin.", "HSE06 with spin–orbit coupling isn't set up here for magnets.", "Spin–orbit coupling, which is left out, splits a partly filled f shell, and may change this gap markedly.", "The remaining notes are on the crystal's structure and ground state.", "r²SCAN can make the volume of a compound of divalent Eu 5% too small. It also binds trivalent Eu too weakly, by about 0.6 eV for each Eu atom beyond its usual error, in our test against measurement.", "r²SCAN can give a metal moments that are too large, or that the real one lacks, and can choose the wrong order."], "caution": "Some of these results are doubtful; see the notes after them.", "values": {"band_gap_eV": 1.38, "gap_type": "indirect", "valence_top_at": "W", "conduction_bottom_at": "Γ", "least_direct_gap_eV": 1.5, "least_direct_gap_at": "X", "band_gap_with_spin_orbit_eV": null}, "structure": {"origin_choice": 2, "cell": {"a": 10.291}, "sites": [["Eu", "16c", 0, 0, 0], ["Ru", "16d", 0.5, 0.5, 0.5], ["O", "8a", 0.125, 0.125, 0.125], ["O", "48f", 0.4211, 0.125, 0.125]], "relaxed_in": "r²SCAN", "starting_structure": "a calculated one from the Materials Project"}, "ground_state": {"method": "r²SCAN", "program": "dft", "energy_above_hull_meV_per_atom": 0, "band_gap_eV": 0.0, "magnetic_order": "ferrimagnetic", "kind_of_order_is_decided_in_this_method": false}, "notes_on_the_results": {"notes": ["Both edges belong to the majority spin.", "HSE06 can hold up moments and open a false gap in a compound of a 4d or 5d metal that is really a metal, as many ruthenates and molybdates are.", "The structure was relaxed as a metal's, since r²SCAN leaves it no gap.", "The remaining notes are on the crystal's structure and ground state.", "Its Eu has a moment of about 6 μB, which marks it as trivalent, or nearly so. The real trivalent ion has no moment in its ground state, since its orbital moment, which is left out here, cancels its spin. r²SCAN also puts its one empty majority-spin 4f level at or just above the Fermi level, which closes any real gap or makes it far too narrow.", "The magnetic order is undecided, since the states that were compared may fill their orbitals differently.", "In its magnetic order, a distortion strains the crystal by up to 0.2% and shifts atoms by up to 0.04 Å, which is averaged out in the structure that is given.", "r²SCAN puts europium's filled 4f states too high, which often closes a gap, and then makes its magnetic order unreliable. In that functional the crystal's electrons nearly fill whole bands, so the real one may well be a semiconductor.", "The ground state leaves out spin–orbit coupling, which is strong on Ru, and can change or remove the moments, and with them the order and any gap."]}, "run_times": {"this_property": ["HSE06 single point with band energies (22 atoms, 4×4×4 k-mesh, bands at 8 k-points, spin-polarised): 1.9 min on 16 vCPUs (AMD EPYC)."]}}